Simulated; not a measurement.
{"material": "Cu(001) on Si-ended La₂SiO₅(010) (X1 oxyorthosilicate structure)", "family": "metal films on oxides and halides", "design": {"metal": "Cu(001)", "substrate": "La2SiO5(010):Si"}, "interface": "Cu(001) on Si-ended La₂SiO₅(010) (X1 oxyorthosilicate structure)", "metal_structure": "fcc", "model": "A clean film on a clean face, at 0 K. It is strained to a common cell with at least six of its atoms to a layer, and never to a smaller one or a multiple of that, even where the two lattices match, so it usually meets the face at many different sites. The work of adhesion is the work to part them, or twice the metal's surface energy if that is less. The contact angle follows from it by the Young–Dupré equation.", "method": "r²SCAN+rVV10 with PAW at 450 eV, in the DFT code. The learned potential PET-MAD searched for the face's reconstruction and the film's placing, and DFT relaxed the lowest that it found, with the ceramic's lower half held and the film's outer layers rigid. There is no dipole correction. Each material's crystal and surface energy, and an insulator's band edges, were calculated once beforehand, and aren't among this design's timed runs.", "check_against_measurements": {"summary": "The work of adhesion was compared with published wetting, mostly read at second hand (Harding 1970, Ogino 1973, Li 1992, Gladkikh 2015, and others). Nearly all is of liquid drops, whose works were divided by 0.78, the median ratio of the liquids' measured tensions to the calculated surface energies. On 46 pairs, changes were 0.73 J/m² off, against 0.84 for predicting none, but changes of substrate alone were no better than predicting none, and Fe, Co and Ni on silica came out about 1 J/m² too low. So the least change is supported only for a change of metal. A single contact angle, fitted to all pairs, does better, at 0.60. Pairs that reacted in the laboratory were left out, though some are allowed here, such as Ti on MgO. The angle was not scored, and the height and the barrier are unchecked. Three pairs that were found later, on Y₂O₃ and BaTiO₃, were missed by 0.4 to 0.6 J/m², and leave those figures nearly as they are. Only 16 of the listed crystals were compared, so the rest are unchecked, as are films of Sb, Bi and compounds.", "properties": {"work of adhesion": {"bar": "missed, with an error in a change of 0.73 J/m² where at most 0.45 was allowed, and 73% of signs right where 80% were needed", "least_change_taken_as_resolved": "0.8 J/m²"}}, "failed": {"a work of adhesion's change between two substrates": "an error in a change of 0.68 J/m², against a bar of 0.45 and 0.60 for predicting no change"}}, "warnings": ["This face's ending names its highest atoms, or an ionic crystal's highest cation, which needn't make up its whole outer plane."], "work_of_adhesion_J_per_m2": 0.85, "work_to_part_J_per_m2": 0.85, "work_to_part_before_sides_relax_J_per_m2": 1.17, "work_to_part_by_PET_MAD_J_per_m2": 0.54, "given_back_as_sides_relax_J_per_m2": {"film": 0.1, "ceramic": 0.22}, "contact_angle_degrees": 125, "metal_surface_energy_J_per_m2": 2.02, "ceramic_surface_energy_mean_of_both_faces_J_per_m2": 1.41, "first_layer_above_highest_ceramic_atom_angstrom": 1.71, "first_layer_to_nearest_ceramic_atom": {"Cu–La": {"least_angstrom": 3.01, "mean_angstrom": 3.81, "film_atoms": 20, "film_atoms_near_the_least": 2, "near_means_within_angstrom": 0.35}, "Cu–O": {"least_angstrom": 1.95, "mean_angstrom": 2.88, "film_atoms": 20, "film_atoms_near_the_least": 7, "near_means_within_angstrom": 0.35}, "Cu–Si": {"least_angstrom": 2.96, "mean_angstrom": 3.82, "film_atoms": 20, "film_atoms_near_the_least": 7, "near_means_within_angstrom": 0.35}}, "in_the_top_angstrom_of_a_cell_of_the_bare_face": "4 O and 1 Si", "area_angstrom2": 123.8, "film_principal_strains": [0.0204, -0.0429], "angle_as_laid_between_film_shortest_in_plane_bond_and_face_shortest_repeat_degrees": 43.3, "k_mesh": [4, 2, 1], "electron_barrier_with_HSE06_edges_eV": 2.18, "ceramic_HSE06_gap_on_its_mesh_eV": 6.28, "barrier_range_over_the_middle_atoms_eV": 0.66, "barrier_definition": "The bulk's HSE06 conduction edge, lined up on the electrostatic potential at the slab's middle atoms, less the slab's r²SCAN+rVV10 Fermi level. The range is the span of those atoms' line-ups. That span is between single sites of a thin, relaxed slab, and isn't the mean's error. In 173 test designs the innermost atoms alone moved the mean by at most about 0.25 eV.", "bulk_HSE06_and_r2SCAN_edges_seconds_on_16_CPUs": 377, "crystals": ["La₂SiO₅ is indexed in P21/c, with a = 9.288 Å, b = 7.463 Å, c = 7.031 Å, β = 108.5°, as DFT relaxed it. It started from the Materials Project's entry mp-5152, which PET-MAD relaxed first."], "structure_relaxed_by_PET_MAD": {"cell_angstrom": [[7.031, 0.0, 0.0], [1.126, 17.612, 0.0], [0.0, 0.0, 32.609]], "elements": ["La", "La", "O", "O", "O", "O", "La", "La", "O", "O", "O", "O", "La", "La", "O", "O", "O", "O", "La", "La", "Si", "Si", "O", "O", "O", "O", "O", "O", "O", "O", "Si", "Si", "La", "La", "O", "O", "O", "O", "La", "La", "O", "O", "O", "O", "La", "La", "O", "O", "O", "O", "La", "La", "Si", "Si", "O", "O", "O", "O", "O", "O", "O", "O", "Si", "Si", "La", "La", "O", "O", "O", "O", "La", "La", "O", "O", "O", "O", "La", "La", "O", "O", "O", "O", "La", "La", "Si", "Si", "O", "O", "O", "O", "O", "O", "O", "O", "Si", "Si", "La", "La", "O", "O", "O", "O", "La", "La", "O", "O", "O", "O", "La", "La", "O", "O", "O", "O", "La", "La", "Si", "Si", "O", "O", "O", "O", "O", "O", "O", "O", "Si", "Si", "Cu", "Cu", "Cu", "Cu", "Cu", "Cu", "Cu", "Cu", "Cu", "Cu", "Cu", "Cu", "Cu", "Cu", "Cu", "Cu", "Cu", "Cu", "Cu", "Cu", "Cu", "Cu", "Cu", "Cu", "Cu", "Cu", "Cu", "Cu", "Cu", "Cu", "Cu", "Cu", "Cu", "Cu", "Cu", "Cu", "Cu", "Cu", "Cu", "Cu", "Cu", "Cu", "Cu", "Cu", "Cu", "Cu", "Cu", "Cu", "Cu", "Cu", "Cu", "Cu", "Cu", "Cu", "Cu", "Cu", "Cu", "Cu", "Cu", "Cu", "Cu", "Cu", "Cu", "Cu", "Cu", "Cu", "Cu", "Cu", "Cu", "Cu", "Cu", "Cu", "Cu", "Cu", "Cu", "Cu", "Cu", "Cu", "Cu", "Cu"], "positions_angstrom": [[7.262, 4.058, 5.5], [4.309, 12.864, 5.5], [2.552, 3.244, 5.532], [6.63, 12.05, 5.532], [5.361, 5.214, 5.526], [2.408, 14.02, 5.526], [2.354, 1.111, 5.811], [6.432, 9.917, 5.811], [1.194, 8.275, 6.487], [5.273, 17.081, 6.487], [4.222, 10.434, 5.527], [0.144, 1.628, 5.527], [5.957, 1.136, 7.429], [3.004, 9.942, 7.429], [1.504, 5.578, 7.096], [5.582, 14.384, 7.096], [6.211, 3.433, 7.473], [3.258, 12.239, 7.473], [3.935, 4.529, 7.015], [0.982, 13.335, 7.015], [1.456, 7.134, 7.601], [5.534, 15.94, 7.601], [3.751, 1.999, 7.805], [0.798, 10.805, 7.805], [1.385, 1.006, 8.055], [5.464, 9.812, 8.055], [2.86, 7.541, 8.376], [6.939, 16.347, 8.376], [7.349, 7.122, 8.813], [4.396, 15.928, 8.813], [2.566, 1.809, 8.922], [6.645, 10.615, 8.922], [7.137, 4.657, 9.191], [4.184, 13.463, 9.191], [4.874, 5.478, 9.228], [1.921, 14.284, 9.228], [2.184, 3.332, 9.354], [6.262, 12.138, 9.354], [5.084, 7.829, 9.542], [2.131, 16.635, 9.542], [6.316, 0.836, 10.131], [3.363, 9.642, 10.131], [2.873, 0.88, 10.206], [6.952, 9.686, 10.206], [1.556, 7.848, 10.911], [5.635, 16.654, 10.911], [5.946, 3.371, 11.02], [2.994, 12.177, 11.02], [1.389, 5.478, 11.103], [5.468, 14.284, 11.103], [3.622, 4.504, 10.999], [7.7, 13.31, 10.999], [6.129, 1.794, 11.424], [3.176, 10.6, 11.424], [3.756, 7.014, 11.508], [7.834, 15.82, 11.508], [6.229, 7.628, 11.762], [3.276, 16.434, 11.762], [4.873, 1.211, 12.289], [1.92, 10.017, 12.289], [0.327, 1.808, 12.521], [4.405, 10.614, 12.521], [4.974, 7.032, 12.609], [2.021, 15.838, 12.609], [0.458, 4.339, 12.968], [4.563, 13.139, 12.985], [2.748, 3.404, 12.993], [6.796, 12.218, 12.984], [5.151, 5.483, 13.064], [2.232, 14.293, 13.071], [2.549, 1.04, 13.051], [6.624, 9.821, 13.069], [1.156, 7.888, 13.891], [5.145, 16.75, 13.923], [4.736, 7.999, 13.873], [1.7, 16.797, 13.853], [6.049, 1.193, 14.699], [3.111, 9.86, 14.679], [1.75, 5.4, 14.813], [5.929, 14.339, 14.842], [6.236, 3.535, 14.8], [3.362, 12.276, 14.865], [3.962, 4.238, 14.89], [1.067, 13.002, 14.846], [1.49, 6.973, 15.17], [5.573, 15.895, 15.208], [3.839, 1.762, 15.436], [0.896, 10.548, 15.244], [1.383, 1.275, 15.271], [5.456, 10.066, 15.406], [2.755, 7.621, 15.974], [6.742, 16.682, 16.048], [7.332, 6.887, 16.297], [4.393, 15.739, 16.357], [2.489, 1.74, 16.351], [6.699, 10.548, 16.312], [7.286, 4.461, 16.94], [4.433, 13.336, 16.873], [4.897, 5.249, 16.886], [1.942, 14.139, 16.765], [2.428, 3.219, 16.994], [6.663, 12.057, 16.897], [5.12, 7.553, 16.317], [2.124, 16.35, 16.176], [6.51, 1.975, 17.175], [3.17, 10.008, 17.23], [2.358, 0.585, 17.538], [6.801, 9.413, 17.517], [1.962, 7.988, 18.432], [5.818, 16.713, 18.487], [6.263, 3.716, 19.107], [3.101, 12.333, 18.559], [2.01, 5.688, 18.337], [6.018, 14.454, 18.309], [3.726, 4.401, 18.796], [7.903, 13.354, 18.74], [6.314, 2.124, 18.764], [3.433, 10.755, 18.648], [4.78, 8.025, 18.587], [1.396, 16.757, 18.402], [6.985, 8.842, 19.972], [3.717, 17.09, 19.771], [4.96, 1.415, 19.304], [2.547, 9.953, 19.724], [0.684, 1.494, 19.487], [5.058, 10.637, 19.052], [5.834, 9.203, 18.925], [1.432, 0.153, 18.911], [4.652, 8.201, 21.75], [7.915, 7.929, 21.622], [6.471, 9.967, 21.708], [4.739, 11.706, 21.732], [9.864, 9.858, 21.65], [8.284, 11.757, 21.733], [6.595, 13.43, 21.74], [4.993, 15.206, 21.736], [10.107, 13.494, 21.72], [8.37, 15.178, 21.682], [6.767, 16.994, 21.754], [5.755, 19.306, 21.342], [10.285, 16.939, 21.675], [8.534, 18.847, 21.661], [7.474, 21.201, 21.308], [5.298, 22.166, 21.782], [10.541, 20.493, 21.715], [9.358, 22.628, 21.523], [6.064, 6.195, 21.712], [9.944, 6.599, 21.601], [4.409, 6.415, 23.528], [7.923, 6.413, 23.502], [6.289, 8.168, 23.523], [4.62, 9.93, 23.472], [9.772, 8.181, 23.469], [8.154, 9.917, 23.492], [6.491, 11.669, 23.492], [4.825, 13.448, 23.504], [10.006, 11.67, 23.484], [8.369, 13.471, 23.518], [6.698, 15.235, 23.519], [5.045, 17.032, 23.475], [10.224, 15.25, 23.48], [8.593, 17.01, 23.457], [6.935, 18.764, 23.489], [5.277, 20.433, 23.479], [10.423, 18.74, 23.44], [8.791, 20.537, 23.433], [7.152, 22.221, 23.522], [10.678, 22.26, 23.552], [4.505, 8.174, 25.329], [8.02, 8.174, 25.329], [6.375, 9.935, 25.329], [4.73, 11.697, 25.329], [9.891, 9.935, 25.329], [8.246, 11.697, 25.329], [6.6, 13.458, 25.329], [4.955, 15.219, 25.329], [10.116, 13.458, 25.329], [8.471, 15.219, 25.329], [6.826, 16.98, 25.329], [5.18, 18.741, 25.329], [10.341, 16.98, 25.329], [8.696, 18.741, 25.329], [7.051, 20.503, 25.329], [5.406, 22.264, 25.329], [10.566, 20.503, 25.329], [8.921, 22.264, 25.329], [6.15, 6.413, 25.329], [9.666, 6.413, 25.329], [4.392, 6.413, 27.109], [7.908, 6.413, 27.109], [6.262, 8.174, 27.109], [4.617, 9.935, 27.109], [9.778, 8.174, 27.109], [8.133, 9.935, 27.109], [6.488, 11.697, 27.109], [4.842, 13.458, 27.109], [10.003, 11.697, 27.109], [8.358, 13.458, 27.109], [6.713, 15.219, 27.109], [5.068, 16.98, 27.109], [10.228, 15.219, 27.109], [8.583, 16.98, 27.109], [6.938, 18.741, 27.109], [5.293, 20.503, 27.109], [10.454, 18.741, 27.109], [8.808, 20.503, 27.109], [7.163, 22.264, 27.109], [10.679, 22.264, 27.109]]}, "structure_relaxed_by_DFT": {"cell_angstrom": [[7.031, 0.0, 0.0], [1.126, 17.612, 0.0], [0.0, 0.0, 32.609]], "elements": ["La", "La", "O", "O", "O", "O", "La", "La", "O", "O", "O", "O", "La", "La", "O", "O", "O", "O", "La", "La", "Si", "Si", "O", "O", "O", "O", "O", "O", "O", "O", "Si", "Si", "La", "La", "O", "O", "O", "O", "La", "La", "O", "O", "O", "O", "La", "La", "O", "O", "O", "O", "La", "La", "Si", "Si", "O", "O", "O", "O", "O", "O", "O", "O", "Si", "Si", "La", "La", "O", "O", "O", "O", "La", "La", "O", "O", "O", "O", "La", "La", "O", "O", "O", "O", "La", "La", "Si", "Si", "O", "O", "O", "O", "O", "O", "O", "O", "Si", "Si", "La", "La", "O", "O", "O", "O", "La", "La", "O", "O", "O", "O", "La", "La", "O", "O", "O", "O", "La", "La", "Si", "Si", "O", "O", "O", "O", "O", "O", "O", "O", "Si", "Si", "Cu", "Cu", "Cu", "Cu", "Cu", "Cu", "Cu", "Cu", "Cu", "Cu", "Cu", "Cu", "Cu", "Cu", "Cu", "Cu", "Cu", "Cu", "Cu", "Cu", "Cu", "Cu", "Cu", "Cu", "Cu", "Cu", "Cu", "Cu", "Cu", "Cu", "Cu", "Cu", "Cu", "Cu", "Cu", "Cu", "Cu", "Cu", "Cu", "Cu", "Cu", "Cu", "Cu", "Cu", "Cu", "Cu", "Cu", "Cu", "Cu", "Cu", "Cu", "Cu", "Cu", "Cu", "Cu", "Cu", "Cu", "Cu", "Cu", "Cu", "Cu", "Cu", "Cu", "Cu", "Cu", "Cu", "Cu", "Cu", "Cu", "Cu", "Cu", "Cu", "Cu", "Cu", "Cu", "Cu", "Cu", "Cu", "Cu", "Cu"], "positions_angstrom": [[7.262, 4.058, 5.5], [4.309, 12.864, 5.5], [2.552, 3.244, 5.532], [6.63, 12.05, 5.532], [5.361, 5.214, 5.526], [2.408, 14.02, 5.526], [2.354, 1.111, 5.811], [6.432, 9.917, 5.811], [1.194, 8.275, 6.487], [5.273, 17.081, 6.487], [4.222, 10.434, 5.527], [0.144, 1.628, 5.527], [5.957, 1.136, 7.429], [3.004, 9.942, 7.429], [1.504, 5.578, 7.096], [5.582, 14.384, 7.096], [6.211, 3.433, 7.473], [3.258, 12.239, 7.473], [3.935, 4.529, 7.015], [0.982, 13.335, 7.015], [1.456, 7.134, 7.601], [5.534, 15.94, 7.601], [3.751, 1.999, 7.805], [0.798, 10.805, 7.805], [1.385, 1.006, 8.055], [5.464, 9.812, 8.055], [2.86, 7.541, 8.376], [6.939, 16.347, 8.376], [7.349, 7.122, 8.813], [4.396, 15.928, 8.813], [2.566, 1.809, 8.922], [6.645, 10.615, 8.922], [7.137, 4.657, 9.191], [4.184, 13.463, 9.191], [4.874, 5.478, 9.228], [1.921, 14.284, 9.228], [2.184, 3.332, 9.354], [6.262, 12.138, 9.354], [5.084, 7.829, 9.542], [2.131, 16.635, 9.542], [6.316, 0.836, 10.131], [3.363, 9.642, 10.131], [2.873, 0.88, 10.206], [6.952, 9.686, 10.206], [1.556, 7.848, 10.911], [5.635, 16.654, 10.911], [5.946, 3.371, 11.02], [2.994, 12.177, 11.02], [1.389, 5.478, 11.103], [5.468, 14.284, 11.103], [3.622, 4.504, 10.999], [7.7, 13.31, 10.999], [6.129, 1.794, 11.424], [3.176, 10.6, 11.424], [3.756, 7.014, 11.508], [7.834, 15.82, 11.508], [6.229, 7.628, 11.762], [3.276, 16.434, 11.762], [4.873, 1.211, 12.289], [1.92, 10.017, 12.289], [0.327, 1.808, 12.521], [4.405, 10.614, 12.521], [4.974, 7.032, 12.609], [2.021, 15.838, 12.609], [0.45, 4.326, 12.962], [4.556, 13.128, 12.98], [2.746, 3.404, 12.961], [6.804, 12.217, 12.953], [5.146, 5.478, 13.06], [2.232, 14.292, 13.08], [2.544, 1.029, 13.059], [6.617, 9.815, 13.076], [1.172, 7.878, 13.84], [5.181, 16.731, 13.851], [4.755, 8.004, 13.875], [1.722, 16.814, 13.847], [6.037, 1.178, 14.685], [3.099, 9.851, 14.67], [1.749, 5.38, 14.778], [5.925, 14.305, 14.801], [6.227, 3.536, 14.799], [3.354, 12.28, 14.861], [3.952, 4.226, 14.886], [1.058, 12.992, 14.853], [1.487, 6.959, 15.125], [5.568, 15.87, 15.148], [3.821, 1.745, 15.407], [0.877, 10.54, 15.223], [1.366, 1.276, 15.248], [5.437, 10.075, 15.378], [2.749, 7.606, 15.937], [6.734, 16.655, 16.0], [7.319, 6.875, 16.244], [4.369, 15.716, 16.272], [2.473, 1.729, 16.33], [6.679, 10.542, 16.294], [7.273, 4.457, 16.93], [4.416, 13.323, 16.873], [4.907, 5.252, 16.849], [1.956, 14.141, 16.745], [2.412, 3.208, 16.97], [6.643, 12.049, 16.882], [5.114, 7.55, 16.306], [2.118, 16.35, 16.162], [6.485, 1.918, 17.142], [3.14, 9.981, 17.198], [2.352, 0.565, 17.511], [6.773, 9.388, 17.48], [1.921, 7.994, 18.399], [5.793, 16.726, 18.44], [6.245, 3.682, 19.057], [3.07, 12.304, 18.542], [1.999, 5.693, 18.295], [5.993, 14.468, 18.27], [3.728, 4.418, 18.781], [7.894, 13.394, 18.736], [6.305, 2.09, 18.73], [3.411, 10.726, 18.617], [4.771, 8.0, 18.574], [1.381, 16.74, 18.39], [6.994, 8.841, 19.928], [3.714, 17.069, 19.725], [4.973, 1.364, 19.304], [2.541, 9.911, 19.694], [0.684, 1.485, 19.453], [5.036, 10.62, 19.003], [5.819, 9.186, 18.903], [1.419, 0.14, 18.888], [4.612, 8.171, 21.722], [7.906, 7.97, 21.608], [6.449, 9.989, 21.679], [4.768, 11.746, 21.699], [9.896, 9.894, 21.619], [8.283, 11.76, 21.716], [6.621, 13.447, 21.698], [4.993, 15.18, 21.691], [10.112, 13.491, 21.682], [8.397, 15.186, 21.672], [6.786, 16.968, 21.735], [5.722, 19.231, 21.343], [10.304, 16.934, 21.64], [8.563, 18.827, 21.662], [7.409, 21.118, 21.333], [5.298, 22.195, 21.75], [10.569, 20.493, 21.706], [9.286, 22.55, 21.533], [6.065, 6.205, 21.67], [9.868, 6.558, 21.624], [4.414, 6.419, 23.497], [7.931, 6.424, 23.456], [6.286, 8.172, 23.473], [4.63, 9.936, 23.425], [9.777, 8.191, 23.437], [8.155, 9.923, 23.443], [6.505, 11.689, 23.465], [4.837, 13.461, 23.473], [10.017, 11.677, 23.446], [8.384, 13.474, 23.493], [6.703, 15.229, 23.49], [5.056, 17.022, 23.433], [10.238, 15.249, 23.447], [8.606, 17.009, 23.427], [6.94, 18.757, 23.455], [5.312, 20.464, 23.444], [10.455, 18.746, 23.398], [8.805, 20.537, 23.405], [7.175, 22.244, 23.489], [10.686, 22.266, 23.52], [4.514, 8.179, 25.274], [8.03, 8.179, 25.274], [6.384, 9.941, 25.274], [4.739, 11.702, 25.274], [9.9, 9.941, 25.274], [8.255, 11.702, 25.274], [6.61, 13.463, 25.274], [4.964, 15.224, 25.274], [10.125, 13.463, 25.274], [8.48, 15.224, 25.274], [6.835, 16.985, 25.274], [5.19, 18.747, 25.274], [10.35, 16.985, 25.274], [8.705, 18.747, 25.274], [7.06, 20.508, 25.274], [5.415, 22.269, 25.274], [10.576, 20.508, 25.274], [8.93, 22.269, 25.274], [6.159, 6.418, 25.274], [9.675, 6.418, 25.274], [4.401, 6.418, 27.054], [7.917, 6.418, 27.054], [6.272, 8.179, 27.054], [4.626, 9.941, 27.054], [9.787, 8.179, 27.054], [8.142, 9.941, 27.054], [6.497, 11.702, 27.054], [4.852, 13.463, 27.054], [10.013, 11.702, 27.054], [8.367, 13.463, 27.054], [6.722, 15.224, 27.054], [5.077, 16.985, 27.054], [10.238, 15.224, 27.054], [8.593, 16.985, 27.054], [6.947, 18.747, 27.054], [5.302, 20.508, 27.054], [10.463, 18.747, 27.054], [8.818, 20.508, 27.054], [7.173, 22.269, 27.054], [10.688, 22.269, 27.054]]}, "run_times": ["search of a film's placings with PET-MAD (208 atoms): 210 s on 16 vCPUs (AMD EPYC).", "r²SCAN+rVV10 relaxation of a slab, 5 runs (80 to 208 atoms): 113 to 2,071 s each on 16 vCPUs (AMD EPYC, Intel Xeon).", "r²SCAN+rVV10 levels of a slab (208 atoms): 361 s on 16 vCPUs (AMD EPYC)."]}